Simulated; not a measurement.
{"formula": "Sr4Hf3O10", "space_group": "I4/mmm", "property": "surface energy and band edges", "of": {"face": "(0 0 1)", "termination": "O, with Sr at 0.26 Å beneath it as cut"}, "method": {"name": "r²SCAN on a slab, with HSE06 for the band edges that are marked so", "program": "dft", "known_error": "In our tests on ten faces, ionisation energies were on average 0.4 eV off in HSE06 and 0.8 in r²SCAN, and up to 1.1 and 1.7 too low (MgO), and seven faces' affinities 0.3 and 0.4 eV off on average, and up to 0.9 and 1.2; the surface energy is untested."}, "notes": ["The band edges are the crystal's own, and leave out the face's states in the gap.", "The cut breaks 11.8 Sr–O (2.40 Å) bonds per nm², for the two new faces together.", "The slab is bare and stoichiometric. A learned potential (PET-OMat) chose its cut and starting positions, from which r²SCAN relaxed it, with its middle held. A reconstruction may have been missed.", "The values leave out spin–orbit coupling.", "The remaining notes are on the crystal's structure and ground state.", "The gap in r²SCAN is typically 20 to 30% too narrow, by our tests."], "caution": "Some of these results are doubtful; see the notes after them.", "structure": {"cell": {"a": 4.112, "c": 29.123}, "sites": [["Sr", "4e", 0, 0, 0.2957], ["Sr", "4e", 0, 0, 0.4303], ["Hf", "2a", 0, 0, 0], ["Hf", "4e", 0, 0, 0.1424], ["O", "4c", 0, 0.5, 0], ["O", "4e", 0, 0, 0.0708], ["O", "4e", 0, 0, 0.2132], ["O", "8g", 0, 0.5, 0.1409]], "relaxed_in": "r²SCAN", "starting_structure": "a calculated one from the Materials Cloud three-dimensional crystals database, as copied in the data set Massive Atomic Diversity", "slab": {"atoms": 34, "thickness_A": 29.1, "surface_cell": {"a": 4.11, "b": 4.11, "gamma": 90.0}}}, "values": {"surface_energy_J_per_m2": 0.92, "ionisation_energy_eV": 4.75, "electron_affinity_eV": 0.45, "ionisation_energy_hse06_eV": 5.41, "electron_affinity_hse06_eV": 0.12, "gap_at_face_eV": 3.96, "empty_surface_states_below_conduction_bottom_eV": 0.34, "tensile_surface_stress_averaged_over_directions_N_per_m": 1.5, "outer_atoms_move_out_from_slab_middle_A": {"O": -0.02}}, "ground_state": {"method": "r²SCAN", "program": "dft", "energy_above_hull_meV_per_atom": 30, "magnetic_order": "none"}, "notes_on_the_results": {"notes": ["The lowest of the face's empty states lies only 0.79 eV under the vacuum level, and so may reach well outside the face.", "The remaining notes are on the crystal's structure and ground state.", "Another structure of this formula, one from the Materials Project in space group Cmce, lies 20 meV per atom below the crystal."]}, "run_times": {"this_property": ["The learned potential PET-OMat, first guess at the structure, which DFT may not use (17 atoms): 14 s on 4 vCPUs (AMD EPYC).", "The learned potential PET-OMat, screening and relaxations of candidate slabs, 4 runs: from 67 s (at most 128 atoms, 1 face) to 6.1 min (at most 128 atoms, 13 faces) on 16 vCPUs, summing to 14 min.", "r²SCAN relaxation in a fixed cell (17 atoms, 16 k-points, cell with vacuum, 5 steps): 31 s on 4 vCPUs (AMD EPYC).", "r²SCAN relaxation in a fixed cell, 7 runs (cell with vacuum): from 55 s (34 atoms, 16 k-points, 6 steps) to 1.7 h (170 atoms, 4 k-points, 15 steps) on 16 vCPUs, summing to 3.7 h.", "r²SCAN single point, 5 runs: from 4 s (17 atoms, 9 k-points, cell with vacuum) to 30 s (34 atoms, 25 k-points, cell with vacuum) on 4 vCPUs (AMD EPYC), summing to 61 s.", "r²SCAN single point, 9 runs: from 21 s (34 atoms, 36 k-points) to 20 min (170 atoms, 6 k-points, cell with vacuum) on 16 vCPUs, summing to 63 min.", "r²SCAN single point with band energies, 4 runs (cell with vacuum): from 26 s (34 atoms, 25 k-points, bands at 23 k-points) to 95 min (170 atoms, 6 k-points, bands at 17 k-points) on 16 vCPUs, summing to 2.4 h.", "r²SCAN single point with band energies (17 atoms, 25 k-points, bands at 1 k-point): 4 s on 4 vCPUs (AMD EPYC).", "HSE06 single point with band energies (17 atoms, 25 k-points, bands at 1 k-point): 28 s on 16 vCPUs (AMD EPYC).", "HSE06 single point, 2 runs (cell with vacuum): 27 s (17 atoms, 9 k-points) and 1.8 h (85 atoms, 3 k-points) on 16 vCPUs (AMD EPYC).", "Together these used 147 vCPU-hours.", "These runs were for 4 cuts of its faces together."]}}